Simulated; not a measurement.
{"formula": "Sr3ZrF10", "space_group": "Cmcm", "property": "band gap", "method": {"name": "HSE06, without phonons or spin–orbit coupling, but for the values that name the coupling", "program": "dft"}, "notes": ["Coordinates of k are in the reciprocal axes of the conventional cell."], "structure": {"cell": {"a": 10.435, "b": 12.661, "c": 5.857}, "sites": [["Sr", "4c", 0, 0.1083, 0.25], ["Sr", "8g", 0.2162, 0.3911, 0.25], ["Zr", "4c", 0, 0.6822, 0.25], ["F", "8e", 0.1367, 0, 0], ["F", "8f", 0, 0.3989, 0.0486], ["F", "8g", 0.1693, 0.5924, 0.25], ["F", "16h", 0.1222, 0.2248, 0.5304]], "relaxed_in": "r²SCAN", "starting_structure": "a guess, made by putting other elements into another crystal's structure, and relaxing or resizing it with learned potentials"}, "values": {"band_gap_eV": 8.22, "gap_type": "direct", "valence_top_at": "zone-boundary point k = (0, 1, 0)", "conduction_bottom_at": "zone-boundary point k = (0, 1, 0)", "least_direct_gap_eV": 8.22, "band_gap_with_spin_orbit_eV": 8.22}, "ground_state": {"method": "r²SCAN", "program": "dft", "energy_above_hull_meV_per_atom": 2, "band_gap_eV": 6.65, "magnetic_order": "none"}, "notes_on_the_results": {"notes": ["Spin–orbit coupling doesn't change the gap in r²SCAN on this structure, and so is taken not to change HSE06's."], "on_the_method": {"known_error": "In our tests on 19 halides to which it gave over 6 eV, HSE06 was 2 eV narrower than the measured gap on average."}}, "run_times": {"this_property": ["HSE06 single point (28 atoms, 16 k-points): 19 s on 16 vCPUs (AMD EPYC).", "r²SCAN+SOC single point with band energies (28 atoms, 32 k-points, with a search for the band edges over many further k-points): 23 s on 16 vCPUs (AMD EPYC).", "Together these used 11 vCPU-minutes.", "Of these, the runs added for a study of the band edges with spin–orbit coupling (methods run: r²SCAN+SOC) used 6.1 vCPU-minutes.", "A calculation may also rest on runs that weren't added for it."]}}